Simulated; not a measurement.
{"material": "ScGa₂ on ZnTe(001)", "family": "metallic compounds on III–V and II–VI semiconductors", "design": {"semiconductor": "ZnTe", "face": "(001)", "contact": "ScGa2"}, "name": "ScGa₂ on ZnTe(001)", "semiconductor": "ZnTe", "semiconductor_face": "(001)", "contact": "ScGa2", "contact_structure": "relaxed from COD 1523235", "contact_space_group": "Imma", "spin": "none, so any magnetic order is left out", "terminating_element": null, "segregated_element": null, "method": "Periodic cells of alternating semiconductor and contact, each with two interfaces and its own orientation of the contact, which takes the strain. The learned potential PET-MAD chose each cell's endings and arrangement. Our DFT code then relaxed all but the semiconductor's middle in r²SCAN (PAW, 480 eV). A barrier joins r²SCAN's Fermi level to the bulk's HSE06 band edges through the electrostatic potential in that middle, with spin–orbit coupling in the valence edge. It and the interface energy are means of the cell's two interfaces. The interface energy is against the bulk semiconductor and the strained contact, whose strain energy is the learned potential's, at the chemical potentials given, which are in the middle of any range that is left free, and against the pure element for any added atoms. That with no reservoir has each cell at the potentials that favour it least, of those that the two crystals allow. A relaxation has settled once its forces are under 0.12 eV/Å and the next step promises under 0.03 eV, or once they are under 0.35 eV/Å and two steps have gained under 0.03 eV.", "check_against_measurements": {"summary": "This method failed its comparison with measurements on such contacts. Against 47 published barriers of cleanly laid contacts on III–V crystals, nearly all pure metals and two on an antimony-covered face, it was 0.30 eV off (root mean square), and 0.19 eV too low on average. The difference between two contacts on one crystal was 0.22 eV off, which is worse than the 0.17 eV of predicting none, though the difference between two semiconductors under one metal did beat that. These compounds, the ordered alloys and interface energies are unchecked. So these values are this method's, and aren't known to be a real contact's.", "properties": {}}, "notes": ["every interface is clean and at 0 K; the search lets the outer 3 to 4 Å of each crystal mix, which for a reactive metal can take up most or all of the contact, as that may be only 11 Å thick", "the search is short and can miss the lowest arrangement, and the barriers have no image lowering or band bending", "the k-mesh is shifted to leave out the zone's centre, so states at a band's very edge aren't sampled; a negative barrier means that the Fermi level lies in the band, and its size is rough", "VASP supplied the band edges' small steps from the k-mesh to the true extrema, and the spin–orbit shift", "the comparison with measurements above has no II–VI crystal; in a separate one, electron barriers on ZnS, ZnTe and CdTe were nearly 0.4 eV too low"], "caution": "Some of these results are doubtful; see the notes after them.", "electron_barrier_eV": 1.05, "hole_barrier_eV": 0.91, "hse06_band_gap_eV": 1.96, "interface_energy_J_per_m2": 0.07, "interface_energy_with_no_reservoir_J_per_m2": 0.99, "values_are": "means over the cells", "cells_without_a_result": 0, "barrier_standard_error_eV": 0.13, "barrier_standard_error_is": "from these cells' scatter", "chemical_potentials_against_the_elements_eV": {"Zn": -0.57, "Te": -0.57, "Sc": -0.96, "Ga": -0.48}, "cells": [{"contact_face": "(101)", "contact_strains_percent": [-1.7, -2.5], "area_angstrom2": 112.2, "formula": "Ga48Sc34Te55Zn48", "electron_barrier_eV": 0.92, "hole_barrier_eV": 1.04, "interface_energy_J_per_m2": 0.1, "rough_electron_barriers_at_the_semiconductors_upper_and_lower_faces_from_the_field_in_its_middle_eV": [1.07, 0.77], "k_mesh": [4, 2, 1], "largest_force_eV_per_angstrom": 0.101, "relaxation_settled": true, "thickest_mixed_layer_angstrom": 1.1, "contact_atoms": 82, "contact_atoms_over_3.6_angstrom_from_the_semiconductors": 61, "structure_from_the_learned_potential": {"lattice_angstrom": [[8.647, 0.0, 0.0], [0.0, 12.971, 0.0], [-1.744, 5.885, 40.341]], "species": ["Ga", "Ga", "Ga", "Ga", "Ga", "Ga", "Ga", "Ga", "Ga", "Ga", "Ga", "Ga", "Ga", "Ga", "Ga", "Ga", "Sc", "Sc", "Sc", "Sc", "Sc", "Sc", "Sc", "Sc", "Te", "Sc", "Te", "Te", "Te", "Te", "Te", "Te", "Zn", "Zn", "Zn", "Zn", "Zn", "Zn", "Te", "Te", "Te", "Te", "Te", "Te", "Zn", "Zn", "Zn", "Zn", "Zn", "Zn", "Te", "Te", "Te", "Te", "Te", "Te", "Zn", "Zn", "Zn", "Zn", "Zn", "Zn", "Te", "Te", "Te", "Te", "Te", "Te", "Zn", "Zn", "Zn", "Zn", "Zn", "Zn", "Te", "Te", "Te", "Te", "Te", "Te", "Zn", "Zn", "Zn", "Zn", "Zn", "Zn", "Te", "Te", "Te", "Te", "Te", "Te", "Zn", "Zn", "Zn", "Zn", "Zn", "Zn", "Te", "Te", "Te", "Te", "Te", "Te", "Zn", "Zn", "Zn", "Zn", "Zn", "Zn", "Te", "Te", "Te", "Te", "Te", "Te", "Zn", "Zn", "Zn", "Zn", "Zn", "Te", "Te", "Te", "Te", "Te", "Sc", "Te", "Zn", "Sc", "Sc", "Sc", "Sc", "Sc", "Sc", "Sc", "Sc", "Ga", "Ga", "Ga", "Ga", "Ga", "Ga", "Ga", "Ga", "Ga", "Ga", "Ga", "Ga", "Ga", "Ga", "Ga", "Ga", "Sc", "Sc", "Sc", "Sc", "Sc", "Sc", "Sc", "Sc", "Ga", "Ga", "Ga", "Ga", "Ga", "Ga", "Ga", "Ga", "Ga", "Ga", "Ga", "Ga", "Ga", "Ga", "Ga", "Ga", "Sc", "Sc", "Sc", "Sc", "Sc", "Sc", "Sc", "Sc"], "cartesian_positions_angstrom": [[0.18, 12.767, -17.946], [4.148, 0.293, -17.957], [0.02, 9.874, -17.925], [4.239, 9.383, -17.92], [4.255, 3.083, -17.933], [0.008, 3.553, -17.897], [4.284, 6.678, -17.825], [8.64, 6.279, -17.813], [6.487, 12.573, -17.063], [6.462, 9.901, -16.632], [6.478, 3.593, -16.535], [2.162, 2.993, -16.402], [6.468, 6.271, -16.421], [2.162, 9.457, -16.381], [2.147, 6.74, -16.382], [2.203, 0.284, -16.037], [8.373, 1.614, -15.83], [4.207, 11.366, -15.792], [4.663, 1.641, -15.611], [0.173, 11.374, -15.579], [4.134, 4.854, -15.513], [8.448, 8.153, -15.531], [4.567, 8.196, -15.3], [0.246, 4.801, -15.283], [6.526, 12.872, -14.433], [2.205, 0.049, -13.237], [0.121, 2.451, -13.059], [8.593, 6.585, -13.039], [4.285, 6.423, -13.038], [4.226, 10.521, -13.019], [4.229, 2.418, -12.938], [0.165, 10.56, -12.899], [6.482, 10.755, -11.537], [2.12, 6.515, -11.535], [6.534, 2.242, -11.532], [6.444, 6.483, -11.506], [2.136, 2.442, -11.364], [2.233, 10.511, -11.334], [2.183, 12.973, -10.099], [6.502, 0.011, -10.088], [6.475, 8.63, -9.949], [6.489, 4.351, -9.939], [2.139, 4.464, -9.828], [2.174, 8.508, -9.78], [4.372, 0.015, -8.484], [8.631, 12.969, -8.487], [4.356, 4.335, -8.377], [8.593, 8.641, -8.364], [8.597, 4.337, -8.351], [4.383, 8.638, -8.342], [4.322, 2.145, -6.917], [4.339, 6.477, -6.851], [4.325, 10.847, -6.916], [0.003, 2.133, -6.917], [-0.015, 6.491, -6.851], [8.649, 10.838, -6.917], [6.486, 10.809, -5.35], [6.486, 2.162, -5.35], [6.486, 6.486, -5.35], [2.162, 10.809, -5.35], [2.162, 2.162, -5.35], [2.162, 6.486, -5.35], [6.486, 12.971, -3.822], [6.486, 4.324, -3.822], [6.486, 8.647, -3.822], [2.162, 12.971, -3.822], [2.162, 4.324, -3.822], [2.162, 8.647, -3.822], [0.0, 8.647, -2.293], [0.0, 0.0, -2.293], [0.0, 4.324, -2.293], [4.324, 8.647, -2.293], [4.324, 0.0, -2.293], [4.324, 4.324, -2.293], [0.0, 10.809, -0.764], [0.0, 2.162, -0.764], [0.0, 6.486, -0.764], [4.324, 10.809, -0.764], [4.324, 2.162, -0.764], [4.324, 6.486, -0.764], [2.162, 6.486, 0.764], [2.162, 10.809, 0.764], [2.162, 2.162, 0.764], [6.486, 6.486, 0.764], [6.486, 10.809, 0.764], [6.486, 2.162, 0.764], [2.162, 8.647, 2.293], [2.162, 12.971, 2.293], [2.162, 4.324, 2.293], [6.486, 8.647, 2.293], [6.486, 12.971, 2.293], [6.486, 4.324, 2.293], [4.324, 4.324, 3.822], [4.324, 8.647, 3.822], [4.324, 0.0, 3.822], [8.647, 4.324, 3.822], [8.647, 8.647, 3.822], [8.647, 0.0, 3.822], [4.324, 6.486, 5.35], [4.324, 10.809, 5.35], [4.324, 2.162, 5.35], [8.647, 6.486, 5.35], [8.647, 10.809, 5.35], [8.647, 2.162, 5.35], [6.486, 2.162, 6.847], [6.486, 6.49, 6.863], [6.482, 10.768, 6.882], [2.158, 2.177, 6.858], [2.161, 6.581, 6.866], [2.161, 10.71, 6.888], [2.426, 8.628, 8.456], [6.542, 4.316, 8.383], [2.148, 4.357, 8.368], [2.147, 0.007, 8.374], [6.416, 0.0, 8.402], [6.335, 8.61, 8.477], [0.099, 8.567, 9.423], [4.322, 4.266, 9.786], [8.601, 0.178, 9.816], [0.03, 4.318, 9.939], [4.25, 0.137, 9.949], [8.502, 10.748, 11.148], [4.182, 10.793, 11.395], [8.598, 6.584, 11.434], [4.43, 6.319, 11.47], [4.813, 2.287, 11.465], [6.276, 8.58, 11.482], [0.434, 2.176, 11.514], [1.937, 10.03, 12.651], [8.166, 4.249, 13.557], [3.607, 0.963, 13.665], [3.518, 7.511, 13.787], [4.366, 4.242, 13.811], [7.949, 10.736, 13.915], [0.035, 1.028, 14.103], [0.092, 7.479, 14.139], [4.401, 10.739, 14.22], [6.189, 8.654, 14.407], [6.34, 6.069, 14.77], [6.236, 12.771, 14.737], [1.914, 12.041, 14.79], [6.357, 2.418, 14.822], [2.013, 2.928, 14.856], [1.967, 5.498, 14.863], [1.94, 9.431, 15.072], [4.188, 6.058, 16.161], [4.193, 2.41, 16.155], [8.476, 5.577, 16.234], [8.509, 2.925, 16.229], [4.163, 12.703, 16.225], [4.265, 8.753, 16.225], [8.365, 9.348, 16.253], [8.473, 12.114, 16.266], [1.804, 1.035, 17.257], [6.103, 10.757, 17.224], [1.794, 7.466, 17.25], [6.132, 4.24, 17.329], [6.835, 1.025, 17.688], [2.559, 10.754, 17.656], [6.831, 7.468, 17.69], [2.482, 4.243, 17.718], [0.166, 12.081, 18.727], [4.495, 8.84, 18.712], [0.106, 5.581, 18.731], [4.447, 2.322, 18.68], [4.485, 12.637, 18.72], [0.169, 9.416, 18.702], [4.442, 6.161, 18.689], [0.115, 2.904, 18.732], [2.288, 2.314, 19.911], [6.651, 12.08, 19.969], [2.321, 8.848, 19.91], [6.586, 5.581, 19.948], [6.596, 2.911, 19.943], [2.324, 12.637, 19.962], [6.658, 9.425, 19.931], [2.276, 6.17, 19.905], [8.603, 0.987, 20.965], [4.278, 10.756, 20.956], [8.597, 7.538, 20.97], [4.175, 4.2, 20.898], [4.898, 0.969, 21.326], [0.569, 10.776, 21.32], [4.93, 7.553, 21.334], [0.598, 4.214, 21.352]]}, "structure_relaxed_in_r2scan": {"lattice_angstrom": [[8.647, 0.0, 0.0], [0.0, 12.971, 0.0], [-2.167, 5.903, 40.516]], "species": ["Ga", "Ga", "Ga", "Ga", "Ga", "Ga", "Ga", "Ga", "Ga", "Ga", "Ga", "Ga", "Ga", "Ga", "Ga", "Ga", "Sc", "Sc", "Sc", "Sc", "Sc", "Sc", "Sc", "Sc", "Te", "Sc", "Te", "Te", "Te", "Te", "Te", "Te", "Zn", "Zn", "Zn", "Zn", "Zn", "Zn", "Te", "Te", "Te", "Te", "Te", "Te", "Zn", "Zn", "Zn", "Zn", "Zn", "Zn", "Te", "Te", "Te", "Te", "Te", "Te", "Zn", "Zn", "Zn", "Zn", "Zn", "Zn", "Te", "Te", "Te", "Te", "Te", "Te", "Zn", "Zn", "Zn", "Zn", "Zn", "Zn", "Te", "Te", "Te", "Te", "Te", "Te", "Zn", "Zn", "Zn", "Zn", "Zn", "Zn", "Te", "Te", "Te", "Te", "Te", "Te", "Zn", "Zn", "Zn", "Zn", "Zn", "Zn", "Te", "Te", "Te", "Te", "Te", "Te", "Zn", "Zn", "Zn", "Zn", "Zn", "Zn", "Te", "Te", "Te", "Te", "Te", "Te", "Zn", "Zn", "Zn", "Zn", "Zn", "Te", "Te", "Te", "Te", "Te", "Sc", "Te", "Zn", "Sc", "Sc", "Sc", "Sc", "Sc", "Sc", "Sc", "Sc", "Ga", "Ga", "Ga", "Ga", "Ga", "Ga", "Ga", "Ga", "Ga", "Ga", "Ga", "Ga", "Ga", "Ga", "Ga", "Ga", "Sc", "Sc", "Sc", "Sc", "Sc", "Sc", "Sc", "Sc", "Ga", "Ga", "Ga", "Ga", "Ga", "Ga", "Ga", "Ga", "Ga", "Ga", "Ga", "Ga", "Ga", "Ga", "Ga", "Ga", "Sc", "Sc", "Sc", "Sc", "Sc", "Sc", "Sc", "Sc"], "cartesian_positions_angstrom": [[0.134, 12.957, -17.996], [4.18, 0.03, -18.0], [0.023, 9.556, -17.946], [4.3, 9.548, -17.947], [4.297, 3.351, -17.968], [0.025, 3.413, -17.969], [4.323, 6.497, -17.9], [8.653, 6.446, -17.901], [6.481, 12.964, -17.067], [6.486, 9.546, -16.594], [6.484, 3.373, -16.634], [2.16, 3.266, -16.522], [6.487, 6.479, -16.506], [2.162, 9.716, -16.506], [2.162, 6.441, -16.517], [2.159, -0.021, -16.248], [8.549, 1.625, -15.731], [4.437, 11.335, -15.731], [4.412, 1.621, -15.714], [-0.13, 11.335, -15.726], [4.326, 4.839, -15.462], [8.679, 8.108, -15.453], [4.279, 8.106, -15.456], [-0.01, 4.837, -15.451], [6.482, 12.976, -14.465], [2.163, -0.017, -13.429], [0.123, 2.414, -12.986], [8.644, 6.477, -13.029], [4.332, 6.472, -13.033], [4.195, 10.544, -12.988], [4.195, 2.408, -12.975], [0.126, 10.542, -12.989], [6.485, 10.765, -11.567], [2.167, 6.477, -11.547], [6.487, 2.192, -11.559], [6.487, 6.484, -11.516], [2.155, 2.412, -11.341], [2.159, 10.559, -11.341], [2.158, 12.969, -10.069], [6.485, -0.007, -10.06], [6.484, 8.638, -9.956], [6.486, 4.326, -9.956], [2.16, 4.448, -9.808], [2.162, 8.518, -9.815], [4.348, -0.002, -8.489], [8.619, 12.967, -8.485], [4.376, 4.329, -8.376], [8.596, 8.636, -8.378], [8.593, 4.33, -8.374], [4.373, 8.638, -8.377], [4.324, 2.135, -6.904], [4.339, 6.484, -6.849], [4.324, 10.832, -6.904], [-0.001, 2.135, -6.903], [-0.016, 6.484, -6.848], [8.647, 10.83, -6.903], [6.486, 10.809, -5.35], [6.486, 2.162, -5.35], [6.486, 6.486, -5.35], [2.162, 10.809, -5.35], [2.162, 2.162, -5.35], [2.162, 6.486, -5.35], [6.486, 12.971, -3.822], [6.486, 4.324, -3.822], [6.486, 8.647, -3.822], [2.162, 12.971, -3.822], [2.162, 4.324, -3.822], [2.162, 8.647, -3.822], [0.0, 8.647, -2.293], [0.0, 0.0, -2.293], [0.0, 4.324, -2.293], [4.324, 8.647, -2.293], [4.324, 0.0, -2.293], [4.324, 4.324, -2.293], [0.0, 10.809, -0.764], [0.0, 2.162, -0.764], [0.0, 6.486, -0.764], [4.324, 10.809, -0.764], [4.324, 2.162, -0.764], [4.324, 6.486, -0.764], [2.162, 6.486, 0.764], [2.162, 10.809, 0.764], [2.162, 2.162, 0.764], [6.486, 6.486, 0.764], [6.486, 10.809, 0.764], [6.486, 2.162, 0.764], [2.162, 8.647, 2.293], [2.162, 12.971, 2.293], [2.162, 4.324, 2.293], [6.486, 8.647, 2.293], [6.486, 12.971, 2.293], [6.486, 4.324, 2.293], [4.324, 4.324, 3.822], [4.324, 8.647, 3.822], [4.324, 0.0, 3.822], [8.647, 4.324, 3.822], [8.647, 8.647, 3.822], [8.647, 0.0, 3.822], [4.324, 6.486, 5.35], [4.324, 10.809, 5.35], [4.324, 2.162, 5.35], [8.647, 6.486, 5.35], [8.647, 10.809, 5.35], [8.647, 2.162, 5.35], [6.487, 2.166, 6.86], [6.487, 6.53, 6.885], [6.489, 10.756, 6.904], [2.159, 2.177, 6.885], [2.159, 6.593, 6.875], [2.156, 10.706, 6.9], [2.451, 8.632, 8.455], [6.482, 4.337, 8.369], [2.116, 4.372, 8.37], [2.155, -0.001, 8.389], [6.447, 0.006, 8.392], [6.378, 8.627, 8.516], [0.143, 8.558, 9.476], [4.283, 4.302, 9.823], [8.611, 0.149, 9.855], [-0.043, 4.333, 9.913], [4.284, 0.126, 9.938], [8.586, 10.736, 11.223], [4.349, 10.802, 11.379], [8.584, 6.565, 11.448], [4.378, 6.372, 11.479], [4.706, 2.27, 11.429], [6.341, 8.526, 11.658], [0.33, 2.227, 11.468], [2.112, 10.523, 12.719], [8.462, 4.241, 13.735], [4.038, 1.061, 13.908], [3.85, 7.463, 13.959], [4.373, 4.256, 13.822], [8.197, 10.743, 14.03], [0.091, 1.074, 14.066], [0.184, 7.46, 14.142], [4.538, 10.749, 14.197], [6.374, 8.718, 14.613], [6.436, 5.969, 14.837], [6.416, 12.684, 14.904], [2.081, 12.216, 14.898], [6.438, 2.533, 14.9], [2.12, 2.85, 14.969], [2.093, 5.587, 14.998], [2.078, 9.361, 15.019], [4.299, 5.918, 16.285], [4.295, 2.609, 16.297], [8.556, 5.65, 16.308], [8.581, 2.86, 16.303], [4.265, 12.588, 16.306], [4.308, 8.924, 16.294], [8.535, 9.256, 16.301], [8.581, 12.267, 16.314], [2.032, 1.063, 17.47], [6.32, 10.759, 17.4], [2.005, 7.488, 17.447], [6.361, 4.261, 17.598], [6.567, 1.06, 17.616], [2.293, 10.773, 17.599], [6.592, 7.489, 17.559], [2.235, 4.26, 17.695], [-0.005, 12.289, 18.79], [4.322, 9.016, 18.781], [-0.012, 5.822, 18.833], [4.313, 2.506, 18.817], [4.329, 12.502, 18.796], [0.003, 9.264, 18.778], [4.32, 6.019, 18.813], [-0.007, 2.716, 18.817], [2.145, 2.552, 20.066], [6.488, 12.307, 20.054], [2.147, 9.064, 20.033], [6.467, 5.81, 20.07], [6.484, 2.689, 20.075], [2.149, 12.46, 20.049], [6.49, 9.248, 20.014], [2.157, 5.96, 20.058], [8.612, 0.988, 21.267], [4.275, 10.785, 21.218], [8.611, 7.559, 21.314], [4.293, 4.202, 21.258], [4.345, 0.983, 21.316], [0.032, 10.796, 21.302], [4.356, 7.597, 21.305], [0.01, 4.237, 21.364]]}}, {"contact_face": "(001)", "contact_strains_percent": [5.8, -1.7], "area_angstrom2": 112.2, "formula": "Ga48Sc32Te56Zn48", "electron_barrier_eV": 1.18, "hole_barrier_eV": 0.78, "interface_energy_J_per_m2": 0.05, "rough_electron_barriers_at_the_semiconductors_upper_and_lower_faces_from_the_field_in_its_middle_eV": [1.1, 1.26], "k_mesh": [4, 2, 1], "largest_force_eV_per_angstrom": 0.117, "relaxation_settled": true, "thickest_mixed_layer_angstrom": 0.0, "contact_atoms": 80, "contact_atoms_over_3.6_angstrom_from_the_semiconductors": 58, "structure_from_the_learned_potential": {"lattice_angstrom": [[8.647, 0.0, 0.0], [0.0, 12.971, 0.0], [-4.321, -5.902, 40.259]], "species": ["Ga", "Ga", "Ga", "Ga", "Ga", "Ga", "Ga", "Ga", "Ga", "Ga", "Ga", "Ga", "Ga", "Ga", "Ga", "Ga", "Sc", "Sc", "Sc", "Sc", "Sc", "Sc", "Sc", "Sc", "Te", "Te", "Te", "Te", "Te", "Te", "Te", "Te", "Zn", "Zn", "Zn", "Zn", "Zn", "Zn", "Te", "Te", "Te", "Te", "Te", "Te", "Zn", "Zn", "Zn", "Zn", "Zn", "Zn", "Te", "Te", "Te", "Te", "Te", "Te", "Zn", "Zn", "Zn", "Zn", "Zn", "Zn", "Te", "Te", "Te", "Te", "Te", "Te", "Zn", "Zn", "Zn", "Zn", "Zn", "Zn", "Te", "Te", "Te", "Te", "Te", "Te", "Zn", "Zn", "Zn", "Zn", "Zn", "Zn", "Te", "Te", "Te", "Te", "Te", "Te", "Zn", "Zn", "Zn", "Zn", "Zn", "Zn", "Te", "Te", "Te", "Te", "Te", "Te", "Zn", "Zn", "Zn", "Zn", "Zn", "Zn", "Te", "Te", "Te", "Te", "Te", "Te", "Zn", "Zn", "Zn", "Zn", "Zn", "Zn", "Te", "Te", "Te", "Te", "Te", "Te", "Sc", "Sc", "Sc", "Sc", "Sc", "Sc", "Sc", "Sc", "Ga", "Ga", "Ga", "Ga", "Ga", "Ga", "Ga", "Ga", "Ga", "Ga", "Ga", "Ga", "Ga", "Ga", "Ga", "Ga", "Sc", "Sc", "Sc", "Sc", "Sc", "Sc", "Sc", "Sc", "Ga", "Ga", "Ga", "Ga", "Ga", "Ga", "Ga", "Ga", "Ga", "Ga", "Ga", "Ga", "Ga", "Ga", "Ga", "Ga", "Sc", "Sc", "Sc", "Sc", "Sc", "Sc", "Sc", "Sc"], "cartesian_positions_angstrom": [[4.326, 4.54, -18.011], [0.002, 4.54, -18.011], [8.651, 0.77, -17.929], [4.329, 0.77, -17.929], [0.005, 7.409, -17.915], [4.328, 7.409, -17.915], [4.327, 11.055, -17.829], [8.649, 11.055, -17.829], [2.164, 4.73, -16.872], [6.488, 4.731, -16.872], [2.168, 0.924, -16.519], [6.491, 0.922, -16.516], [6.489, 7.526, -16.437], [2.166, 7.527, -16.437], [2.165, 10.983, -16.351], [6.488, 10.985, -16.348], [0.003, 2.759, -15.751], [4.328, 2.759, -15.751], [4.328, 9.174, -15.49], [8.651, 9.174, -15.49], [4.322, 5.947, -15.368], [8.647, 5.947, -15.369], [4.324, 12.542, -15.133], [0.006, 12.542, -15.133], [6.485, 4.219, -14.278], [2.162, 4.219, -14.278], [0.004, 1.588, -13.038], [4.327, 1.588, -13.038], [0.004, 10.738, -12.973], [4.328, 10.738, -12.973], [4.328, 7.136, -12.902], [0.004, 7.136, -12.902], [6.489, 1.99, -11.538], [2.165, 1.99, -11.538], [6.49, 6.666, -11.448], [2.167, 6.667, -11.447], [6.491, 10.78, -11.419], [2.167, 10.78, -11.419], [2.168, 4.312, -10.149], [6.491, 4.312, -10.149], [6.489, 12.922, -9.871], [2.165, 12.923, -9.871], [6.488, 8.705, -9.793], [2.164, 8.705, -9.792], [4.33, 4.318, -8.542], [0.006, 4.318, -8.543], [4.327, 12.973, -8.359], [0.003, 12.973, -8.359], [4.326, 8.66, -8.307], [0.002, 8.66, -8.306], [4.324, 2.202, -6.912], [4.324, 6.434, -6.904], [4.324, 10.829, -6.829], [0.001, 2.203, -6.912], [0.001, 6.434, -6.904], [8.648, 10.829, -6.829], [6.486, 10.809, -5.35], [6.486, 2.162, -5.35], [6.486, 6.486, -5.35], [2.162, 10.809, -5.35], [2.162, 2.162, -5.35], [2.162, 6.486, -5.35], [6.486, 12.971, -3.822], [6.486, 4.324, -3.822], [6.486, 8.647, -3.822], [2.162, 12.971, -3.822], [2.162, 4.324, -3.822], [2.162, 8.647, -3.822], [0.0, 8.647, -2.293], [0.0, 0.0, -2.293], [0.0, 4.324, -2.293], [4.324, 8.647, -2.293], [4.324, 0.0, -2.293], [4.324, 4.324, -2.293], [0.0, 10.809, -0.764], [0.0, 2.162, -0.764], [0.0, 6.486, -0.764], [4.324, 10.809, -0.764], [4.324, 2.162, -0.764], [4.324, 6.486, -0.764], [2.162, 6.486, 0.764], [2.162, 10.809, 0.764], [2.162, 2.162, 0.764], [6.486, 6.486, 0.764], [6.486, 10.809, 0.764], [6.486, 2.162, 0.764], [2.162, 8.647, 2.293], [2.162, 12.971, 2.293], [2.162, 4.324, 2.293], [6.486, 8.647, 2.293], [6.486, 12.971, 2.293], [6.486, 4.324, 2.293], [4.324, 4.324, 3.822], [4.324, 8.647, 3.822], [4.324, 0.0, 3.822], [8.647, 4.324, 3.822], [8.647, 8.647, 3.822], [8.647, 0.0, 3.822], [4.324, 6.486, 5.35], [4.324, 10.809, 5.35], [4.324, 2.162, 5.35], [8.647, 6.486, 5.35], [8.647, 10.809, 5.35], [8.647, 2.162, 5.35], [6.486, 2.134, 6.857], [6.486, 6.487, 6.873], [6.486, 10.834, 6.856], [2.162, 2.134, 6.857], [2.162, 6.487, 6.873], [2.162, 10.834, 6.856], [6.484, 8.695, 8.374], [2.16, 8.695, 8.375], [6.484, 4.274, 8.374], [2.16, 4.274, 8.374], [2.159, -0.002, 8.473], [6.483, -0.002, 8.473], [4.321, 8.707, 9.866], [8.645, 8.706, 9.866], [8.644, 4.27, 9.862], [4.321, 4.27, 9.861], [4.32, 12.959, 10.004], [8.644, 12.958, 10.005], [4.321, 6.486, 11.272], [-0.002, 6.485, 11.272], [-0.002, 2.17, 11.621], [8.646, 10.798, 11.628], [4.323, 10.798, 11.628], [4.322, 2.17, 11.621], [6.49, 0.08, 13.099], [2.169, 0.08, 13.102], [2.164, 6.545, 13.275], [6.487, 6.545, 13.275], [6.494, 3.183, 13.8], [2.17, 3.183, 13.799], [2.169, 9.917, 13.805], [6.494, 9.917, 13.805], [0.011, 8.042, 14.528], [4.335, 8.042, 14.528], [0.009, 5.046, 14.537], [4.333, 5.045, 14.537], [0.011, 11.721, 14.706], [4.335, 11.72, 14.708], [0.01, 1.4, 14.73], [4.334, 1.4, 14.731], [2.169, 5.173, 16.002], [2.173, 7.908, 15.997], [6.492, 5.173, 16.002], [6.497, 7.908, 15.998], [2.171, 11.724, 16.074], [6.497, 1.39, 16.09], [6.495, 11.724, 16.075], [2.173, 1.39, 16.089], [0.012, 9.824, 16.91], [0.011, 3.278, 16.929], [4.336, 9.824, 16.912], [4.335, 3.278, 16.93], [4.335, 6.534, 17.575], [4.336, 0.075, 17.688], [0.012, 6.534, 17.576], [0.012, 0.075, 17.688], [6.498, 4.682, 18.508], [6.498, 11.144, 18.538], [2.175, 4.681, 18.508], [2.174, 11.145, 18.537], [6.497, 8.415, 18.49], [6.496, 1.976, 18.557], [2.173, 8.415, 18.489], [2.173, 1.975, 18.556], [4.333, 8.378, 19.834], [4.333, 1.983, 19.877], [0.01, 8.378, 19.834], [0.01, 1.983, 19.877], [4.337, 4.706, 19.88], [4.336, 11.126, 19.825], [0.013, 4.706, 19.88], [0.013, 11.125, 19.825], [6.496, 6.53, 20.768], [6.494, 0.098, 20.747], [2.172, 6.53, 20.767], [2.171, 0.098, 20.746], [2.171, 3.359, 21.396], [2.171, 9.731, 21.349], [6.495, 3.359, 21.394], [6.494, 9.731, 21.348]]}, "structure_relaxed_in_r2scan": {"lattice_angstrom": [[8.647, 0.0, 0.0], [0.0, 12.971, 0.0], [-4.313, -5.805, 40.256]], "species": ["Ga", "Ga", "Ga", "Ga", "Ga", "Ga", "Ga", "Ga", "Ga", "Ga", "Ga", "Ga", "Ga", "Ga", "Ga", "Ga", "Sc", "Sc", "Sc", "Sc", "Sc", "Sc", "Sc", "Sc", "Te", "Te", "Te", "Te", "Te", "Te", "Te", "Te", "Zn", "Zn", "Zn", "Zn", "Zn", "Zn", "Te", "Te", "Te", "Te", "Te", "Te", "Zn", "Zn", "Zn", "Zn", "Zn", "Zn", "Te", "Te", "Te", "Te", "Te", "Te", "Zn", "Zn", "Zn", "Zn", "Zn", "Zn", "Te", "Te", "Te", "Te", "Te", "Te", "Zn", "Zn", "Zn", "Zn", "Zn", "Zn", "Te", "Te", "Te", "Te", "Te", "Te", "Zn", "Zn", "Zn", "Zn", "Zn", "Zn", "Te", "Te", "Te", "Te", "Te", "Te", "Zn", "Zn", "Zn", "Zn", "Zn", "Zn", "Te", "Te", "Te", "Te", "Te", "Te", "Zn", "Zn", "Zn", "Zn", "Zn", "Zn", "Te", "Te", "Te", "Te", "Te", "Te", "Zn", "Zn", "Zn", "Zn", "Zn", "Zn", "Te", "Te", "Te", "Te", "Te", "Te", "Sc", "Sc", "Sc", "Sc", "Sc", "Sc", "Sc", "Sc", "Ga", "Ga", "Ga", "Ga", "Ga", "Ga", "Ga", "Ga", "Ga", "Ga", "Ga", "Ga", "Ga", "Ga", "Ga", "Ga", "Sc", "Sc", "Sc", "Sc", "Sc", "Sc", "Sc", "Sc", "Ga", "Ga", "Ga", "Ga", "Ga", "Ga", "Ga", "Ga", "Ga", "Ga", "Ga", "Ga", "Ga", "Ga", "Ga", "Ga", "Sc", "Sc", "Sc", "Sc", "Sc", "Sc", "Sc", "Sc"], "cartesian_positions_angstrom": [[4.322, 4.22, -17.977], [-0.001, 4.22, -17.977], [8.647, 0.936, -17.886], [4.322, 0.936, -17.886], [-0.001, 7.756, -17.855], [4.323, 7.756, -17.855], [4.322, 10.717, -17.79], [8.647, 10.717, -17.79], [2.16, 4.242, -16.887], [6.484, 4.215, -16.886], [2.161, 0.974, -16.518], [6.484, 0.984, -16.522], [6.485, 7.646, -16.482], [2.161, 7.64, -16.484], [2.161, 10.781, -16.384], [6.485, 10.772, -16.385], [0.004, 2.685, -15.546], [4.318, 2.685, -15.545], [4.321, 9.114, -15.2], [8.65, 9.114, -15.201], [4.327, 5.892, -15.61], [8.641, 5.892, -15.61], [4.327, 12.461, -15.331], [-0.006, 12.462, -15.331], [6.485, 4.318, -14.303], [2.161, 4.32, -14.303], [-0.0, 1.543, -12.97], [4.323, 1.541, -12.97], [-0.001, 10.822, -12.929], [4.323, 10.823, -12.928], [4.324, 7.071, -13.002], [-0.001, 7.07, -13.002], [6.485, 1.967, -11.512], [2.161, 1.964, -11.511], [6.485, 6.672, -11.519], [2.162, 6.672, -11.52], [6.485, 10.82, -11.398], [2.16, 10.82, -11.399], [2.158, 4.321, -10.17], [6.489, 4.321, -10.168], [6.484, 12.931, -9.812], [2.163, 12.928, -9.812], [6.485, 8.69, -9.836], [2.162, 8.69, -9.837], [4.323, 4.327, -8.576], [0.0, 4.326, -8.571], [4.324, 12.97, -8.321], [-0.001, 12.968, -8.323], [4.323, 8.643, -8.338], [-0.0, 8.646, -8.339], [4.324, 2.223, -6.906], [4.324, 6.43, -6.906], [4.324, 10.802, -6.826], [-0.001, 2.216, -6.906], [-0.0, 6.435, -6.907], [8.648, 10.803, -6.824], [6.486, 10.809, -5.35], [6.486, 2.162, -5.35], [6.486, 6.486, -5.35], [2.162, 10.809, -5.35], [2.162, 2.162, -5.35], [2.162, 6.486, -5.35], [6.486, 12.971, -3.822], [6.486, 4.324, -3.822], [6.486, 8.647, -3.822], [2.162, 12.971, -3.822], [2.162, 4.324, -3.822], [2.162, 8.647, -3.822], [0.0, 8.647, -2.293], [0.0, 0.0, -2.293], [0.0, 4.324, -2.293], [4.324, 8.647, -2.293], [4.324, 0.0, -2.293], [4.324, 4.324, -2.293], [0.0, 10.809, -0.764], [0.0, 2.162, -0.764], [0.0, 6.486, -0.764], [4.324, 10.809, -0.764], [4.324, 2.162, -0.764], [4.324, 6.486, -0.764], [2.162, 6.486, 0.764], [2.162, 10.809, 0.764], [2.162, 2.162, 0.764], [6.486, 6.486, 0.764], [6.486, 10.809, 0.764], [6.486, 2.162, 0.764], [2.162, 8.647, 2.293], [2.162, 12.971, 2.293], [2.162, 4.324, 2.293], [6.486, 8.647, 2.293], [6.486, 12.971, 2.293], [6.486, 4.324, 2.293], [4.324, 4.324, 3.822], [4.324, 8.647, 3.822], [4.324, 0.0, 3.822], [8.647, 4.324, 3.822], [8.647, 8.647, 3.822], [8.647, 0.0, 3.822], [4.324, 6.486, 5.35], [4.324, 10.809, 5.35], [4.324, 2.162, 5.35], [8.647, 6.486, 5.35], [8.647, 10.809, 5.35], [8.647, 2.162, 5.35], [6.486, 2.163, 6.884], [6.486, 6.484, 6.877], [6.486, 10.811, 6.884], [2.162, 2.163, 6.884], [2.162, 6.484, 6.877], [2.162, 10.811, 6.884], [6.486, 8.647, 8.398], [2.162, 8.647, 8.398], [6.486, 4.323, 8.412], [2.162, 4.323, 8.412], [2.163, 0.003, 8.438], [6.487, 0.003, 8.438], [4.324, 8.63, 9.917], [8.648, 8.63, 9.917], [8.648, 4.348, 9.938], [4.324, 4.348, 9.938], [4.325, 12.966, 9.963], [8.649, 12.966, 9.963], [4.327, 6.498, 11.507], [0.003, 6.498, 11.507], [0.004, 2.177, 11.561], [8.652, 10.783, 11.516], [4.328, 10.783, 11.516], [4.328, 2.177, 11.561], [6.495, 0.122, 13.74], [2.172, 0.122, 13.74], [2.168, 6.577, 13.63], [6.491, 6.577, 13.63], [6.493, 3.18, 13.569], [2.169, 3.179, 13.569], [2.169, 9.99, 13.554], [6.493, 9.99, 13.555], [0.009, 8.364, 14.658], [4.333, 8.364, 14.658], [0.008, 4.796, 14.659], [4.332, 4.796, 14.659], [0.009, 11.505, 14.837], [4.333, 11.505, 14.838], [0.009, 1.695, 14.859], [4.333, 1.696, 14.86], [2.17, 4.832, 16.041], [2.171, 8.338, 16.041], [6.494, 4.831, 16.041], [6.495, 8.339, 16.041], [2.171, 11.402, 16.154], [6.495, 1.791, 16.156], [6.495, 11.401, 16.154], [2.172, 1.79, 16.156], [0.01, 9.836, 17.46], [0.01, 3.343, 17.453], [4.332, 9.836, 17.46], [4.332, 3.343, 17.453], [4.334, 6.576, 17.145], [4.334, 0.121, 17.413], [0.008, 6.576, 17.146], [0.008, 0.121, 17.413], [6.495, 5.074, 18.57], [6.495, 11.509, 18.657], [2.172, 5.076, 18.57], [2.172, 11.512, 18.657], [6.494, 8.069, 18.566], [6.494, 1.704, 18.652], [2.171, 8.066, 18.566], [2.171, 1.7, 18.652], [4.333, 8.058, 19.826], [4.332, 1.75, 19.892], [0.009, 8.058, 19.826], [0.009, 1.75, 19.892], [4.333, 5.051, 19.854], [4.334, 11.504, 19.86], [0.01, 5.051, 19.854], [0.01, 11.504, 19.86], [6.495, 6.544, 21.139], [6.495, 0.188, 21.161], [2.171, 6.544, 21.142], [2.171, 0.186, 21.167], [2.171, 3.408, 21.051], [2.171, 9.739, 21.042], [6.495, 3.408, 21.053], [6.495, 9.74, 21.048]]}}], "notes_on_the_results": {"notes": ["in cells 1 and 2 the two interfaces together are rich in the semiconductor's anions, as the search could choose among a face's endings and add atoms; a real contact with fewer to draw on could have another barrier", "the search could add or remove atoms at the chemical potentials given, as if from a reservoir, and the interface energy includes what that gained; had the two crystals been their only source, with pure elements left over, the same cells would give 0.99 J/m², or less if those elements reacted in turn", "the calculated gap is 0.2 to 0.4 eV narrower than the measured one"]}, "run_times": ["structure search with the learned potential PET-MAD, 2 runs (184 to 185 atoms): 770 to 853 s each on 16 vCPUs (Intel Xeon).", "r²SCAN relaxation in our DFT code, 2 runs (184 to 185 atoms): 416 to 583 s each on 60 vCPUs (AMD EPYC).", "r²SCAN single point in our DFT code (185 atoms): 779 s on 60 vCPUs (Intel Xeon).", "r²SCAN single point in our DFT code (184 atoms): 177 s on 60 vCPUs (Intel Xeon)."]}